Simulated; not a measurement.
{"formula": "Cd", "space_group": "P6_3/mmc", "property": "the elastic constants, and the bulk, shear and Young's moduli", "method": {"name": "small strains, starting from the crystal as relaxed in optB86b-vdW", "program": "VASP 6.6.1", "run_in": "optB86b-vdW", "as_run": ["VASP strained the relaxed crystal, in optB86b-vdW."], "by_quantity": ["bulk modulus: optB86b-vdW, Hill's mean"], "in_general": "The cell is strained slightly along each independent direction, its atoms are relaxed, and the elastic constants are read from the stresses, in the ground state's own method and magnetic order. The moduli are Hill's means for a dense polycrystal at 0 K. They say how a perfect crystal gives at first, and nothing of when it yields or breaks. Our DFT code, VASP or ABINIT gives the forces and stresses, and our own scripts fit the constants to them. Outside our DFT code they also relax the atoms, and they correct VASP's stress for its cutoff."}, "notes": ["VASP strained the relaxed crystal, in optB86b-vdW."], "values": {"bulk_modulus_in_GPa": 51, "shear_modulus_in_GPa": 18, "Young's_modulus_in_GPa": 49}, "structure": {"cell": {"a": 2.988, "c": 5.594}, "sites": [["Cd", "2c", "1/3", "2/3", 0.25]], "relaxed_in": "optB86b-vdW", "starting_structure": "a measured one from the Crystallography Open Database"}, "notes_on_the_results": {"notes": ["Elastic constants in GPa (atoms relaxed under strains of about 2%, x along a and y in the plane of a and b): C₁₁ = 99.6, C₁₂ = 51.4, C₁₃ = 35.7, C₃₃ = 50.6, C₄₄ = 14.1.", "A polycrystal, by Hill's mean: bulk modulus 50.8 GPa, shear modulus 18.1 GPa, Young's modulus 48.6 GPa, Poisson's ratio 0.34."]}, "run_times": {"this_calculation": ["The learned potential PET-OMat, finite-difference Hessian to precondition DFT's relaxation, 4 runs (2 atoms): 1 to 7 s each on 4 vCPUs (AMD EPYC), summing to 16 s.", "VASP, optB86b-vdW relaxation in a fixed cell for the elastic constants, 4 runs (2 atoms, 10,935 k-points): from 64 s (1 step) to 13 min (3 steps) on 16 vCPUs, summing to 25 min.", "Together these used 6.7 vCPU-hours."]}}